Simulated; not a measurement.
{"property": "XPS core-level shifts at a defect", "host": "4H-SiC", "formula": "SiC", "space_group": "P6_3mc", "defect": "Zr on a site of Si", "symbol": "Zr_Si(0)", "charge": 0, "series": ["Core-level shifts of the host's atoms around a guest on a site of Si in 4H-SiC"], "method": "Every value is calculated by DFT, and not measured, in the plane-wave PAW program VASP 6.6.1. The cell has 160 sites, on a lattice from r²SCAN in our DFT code, with one mean-value k-point, a cutoff of 410 eV and the PAW files C, Si_GW and Zr_sv. The start is the lowest state of this charge in an earlier search of many sites, shapes and spins, in r²SCAN and HSE06. Its relaxation is in the meta-GGA r²SCAN, as a closed shell. That state's bonds, charges and core levels are used to choose at most three atoms, within 5.5 Å of the defect. On that structure, r²SCAN, the screened hybrid HSE06 and the GGA PBEsol give each one's binding energy as the difference of two total energies (ΔSCF), without and with a whole core hole. Its electron leaves the cell, the valence electrons relax, and the atoms and the other core electrons are held. The hole has no spin, and there is no spin–orbit coupling. Such an energy holds a constant of the PAW file, so only its shift is given, from a reference in the same supercell. Our own code aligns each cell with the perfect one by its far atoms' core levels, and takes out the potential of a charged defect's images, as Kumagai and Oba's point charges (Phys. Rev. B 89, 195205) in the crystal's calculated static permittivity. Bader charges are from critic2, with the smooth valence density summed in the whole density's basins, so they can differ from all-electron ones. The warm-ups start from neutral atoms' density, which in a charged cell draws a harmless warning from VASP's mixer (BRMIX).", "definitions": "A positive shift is to a higher binding energy. It's that between two peaks of one sample, with one Fermi level, in the limit of few defects. A defect that moves the Fermi level also moves all the peaks together, which isn't counted. A charged defect's own potential is counted, with no screening by free carriers or by a nearby defect of the other sign. The initial-state part is from the Kohn–Sham core level in the ground state, and the screening part is the rest, which is negative where the electrons screen the hole better than at the reference. The final state is the one that an SCF with a closed shell reached, and there are no satellites, widths or intensities. Few atoms lie beside a dilute defect, so a shift doesn't show that its peak could be seen. A small v is a vacancy.", "lab_check": "This method missed its lab check, whose mark was a mean miss of 25%. On 36 shifts of a host's atom with one or two known bonds changed, r²SCAN's mean miss was 0.63 eV, or 56% of the measured shifts' mean size (59% in HSE06 and 52% in PBEsol). Of the 34 that were measured at 0.3 eV or more, it gave 33 the right sign and 1 almost no shift, but it gave the smaller shift of Si–H in silicon the wrong sign. All are lines of O, C, Si, Ge or As, so no metal's line was checked, and none was measured at a lone defect in a bulk crystal. They are of the same bond at a surface, at an interface or in a film, where its strain, screening and charge differ. Our shift was too large in 13 of the 14 where our defect was charged (mostly O–H), and too small in 15 of the 22 where it was neutral. On 6 shifts between two forms of a guest, mostly in heavily doped or implanted samples, r²SCAN's mean miss was 2.55 eV (89%), with every sign right. Most of that miss is from two shifts in SiO₂ between forms of opposite charge, which it made about 2.5 times too large.", "known_error": "In our tests in r²SCAN, a cell about twice as large moved 35 shifts at 16 charged defects by a mean 0.02 eV (1.5% of their mean size) and at most 0.08, and 12 shifts at 6 neutral ones by a mean 0.04 eV (6%) and at most 0.15, at a deep defect in silicon. A cutoff of 600 eV with harder PAW files for the light elements moved 20 shifts by a mean 0.01 eV (0.7%). Like atoms' core levels in the perfect cells differ by up to 0.04 eV, and mostly by under 0.01, so a shift of under 0.1 eV means little. Searching 47 defects again, with three times the random moves, found a state that was over 0.1 eV lower at 5 of their 154 stable charges (3%), all in oxides.", "notes": ["Zr's own line isn't given, as this defect is the reference for Zr's other forms in this crystal.", "In our tests on a few gas molecules, the frozen core of this PAW file for Si made Si 2p shifts about 10% larger than all-electron ΔSCF's in PySCF with bonds to F or Cl, and about 20% with bonds to O."], "lines": [{"line": "C 1s", "atom": "C2", "which": "the C whose bonds the defect changes most, or one of several such, which is on or near a site of its own, 2.1 Å from the nearest part of the defect", "neighbours_in_r²SCAN": "3 Si at 1.84 to 1.85 Å and 1 Zr at 2.11 Å", "Bader_charge_in_r²SCAN_e": -2.57, "against": "the line of C on the same kind of site in the perfect crystal", "shift_eV": {"r²SCAN": -0.66, "HSE06": -0.67, "PBEsol": -0.62}, "shift_from_the_mean_line_of_all_its_sites_eV": {"r²SCAN": -0.69, "HSE06": -0.69, "PBEsol": -0.64}, "agreement_between_methods": "The three methods agree on the sign. They span 0.05 eV, or 8% of their mean size.", "parts_in_r²SCAN_eV": {"initial_state": -0.55, "screening": -0.11}, "alignment_and_images_included_in_r²SCAN_eV": 0.08, "reference_sites_in_r²SCAN": [{"is_this_atom's": true, "share": 0.5, "neighbours": "4 Si at 1.88 to 1.90 Å", "Bader_charge_e": -2.73, "shift_from_the_mean_eV": -0.03}, {"share": 0.5, "neighbours": "4 Si at 1.89 Å", "Bader_charge_e": -2.73, "shift_from_the_mean_eV": 0.03}]}, {"line": "C 1s", "atom": "C6", "which": "of the C at and around the defect, the one with the largest positive initial-state shift, which is on or near a site of its own, 3.0 Å from the nearest part of the defect", "neighbours_in_r²SCAN": "4 Si at 1.91 to 1.93 Å and 1 Zr at 3.01 Å", "Bader_charge_in_r²SCAN_e": -2.71, "against": "the line of C on the same kind of site in the perfect crystal", "shift_eV": {"r²SCAN": 0.23, "HSE06": 0.24, "PBEsol": 0.21}, "shift_from_the_mean_line_of_all_its_sites_eV": {"r²SCAN": 0.25, "HSE06": 0.27, "PBEsol": 0.23}, "agreement_between_methods": "The three methods agree on the sign. They span 0.03 eV, or 13% of their mean size.", "parts_in_r²SCAN_eV": {"initial_state": 0.35, "screening": -0.12}, "alignment_and_images_included_in_r²SCAN_eV": 0.08, "reference_sites_in_r²SCAN": [{"share": 0.5, "neighbours": "4 Si at 1.88 to 1.90 Å", "Bader_charge_e": -2.73, "shift_from_the_mean_eV": -0.03}, {"is_this_atom's": true, "share": 0.5, "neighbours": "4 Si at 1.89 Å", "Bader_charge_e": -2.73, "shift_from_the_mean_eV": 0.03}]}, {"line": "Si 2p", "atom": "Si19", "which": "of the Si at and around the defect, the one with the largest initial-state shift, which is on or near a site of its own, 4.9 Å from the nearest part of the defect", "neighbours_in_r²SCAN": "4 C at 1.88 to 1.93 Å", "Bader_charge_in_r²SCAN_e": 2.72, "against": "the line of Si on the same kind of site in the perfect crystal", "shift_eV": {"r²SCAN": 0.14, "HSE06": 0.15, "PBEsol": 0.14}, "shift_from_the_mean_line_of_all_its_sites_eV": {"r²SCAN": 0.12, "HSE06": 0.13, "PBEsol": 0.12}, "agreement_between_methods": "The three methods agree on the sign. They span 0.01 eV, or 7% of their mean size.", "parts_in_r²SCAN_eV": {"initial_state": 0.18, "screening": -0.04}, "alignment_and_images_included_in_r²SCAN_eV": 0.08, "reference_sites_in_r²SCAN": [{"is_this_atom's": true, "share": 0.5, "neighbours": "4 C at 1.88 to 1.89 Å", "Bader_charge_e": 2.74, "shift_from_the_mean_eV": -0.02}, {"share": 0.5, "neighbours": "4 C at 1.89 to 1.90 Å", "Bader_charge_e": 2.73, "shift_from_the_mean_eV": 0.02}]}], "structure_in_r²SCAN": {"shape": "One Zr lies on a 4-fold site of Si, with 5 C at 2.11 to 3.01 Å. The site of Si that holds Zr is of kind 1 of 2, which has 4 C at 1.88 to 1.89 Å in the perfect crystal.", "largest_force_eV_per_Å": 0.02, "triplet_above_the_closed_shell_at_this_structure_and_k_point_eV": 2.97, "nearest_and_most_shifted_atoms": {"columns": "atom, x, y and z (Å from the defect's middle), Bader charge (e), and initial-state shift (eV; C 1s and Si 2p) from its own site in the perfect crystal, or for one of the defect's own atoms from its reference", "rows": ["Zr1 0.000 0.000 0.000 +2.01 –", "C2 1.744 -1.004 -0.624 -2.57 -0.55", "C3 0.002 2.012 -0.624 -2.57 -0.55", "C4 -1.747 -1.008 -0.625 -2.58 -0.56", "C5 0.002 -0.002 2.139 -2.59 -0.51", "C6 0.001 0.000 -3.012 -2.71 +0.35", "Si7 0.001 1.835 -2.466 +2.74 -0.01", "Si8 -1.590 -0.918 -2.466 +2.73 -0.01", "Si9 1.591 -0.918 -2.466 +2.74 -0.01", "Si10 -1.555 2.710 0.076 +2.75 -0.03", "Si11 1.571 -2.701 0.076 +2.75 -0.03", "Si12 1.559 2.718 0.074 +2.75 -0.01", "Si13 -1.575 -2.708 0.075 +2.75 -0.01", "Si14 -3.133 -0.012 0.074 +2.75 -0.01", "Si15 3.135 -0.008 0.074 +2.75 -0.01", "Si16 -1.548 0.892 2.631 +2.73 +0.00", "C17 0.000 -3.552 -0.549 -2.73 +0.11", "C18 -3.078 1.775 -0.549 -2.73 +0.11", "Si19 0.001 -0.001 -4.937 +2.72 +0.18"]}, "primitive_cell_Å": ["3.0779 0.0000 0.0000", "-1.5390 2.6655 0.0000", "0.0000 0.0000 10.0772"], "supercell_matrix": [[0, 4, 0], [2, -1, -1], [-5, -2, 0]], "nearest_image_Å": 12.3}, "run_times": ["r²SCAN relaxation in VASP, with core levels and a triplet's single point (160 atoms): 342 s on 16 vCPUs (AMD EPYC).", "r²SCAN relaxation of the perfect cell in VASP, with core levels and Bader charges (160 atoms): 369 s on 16 vCPUs (AMD EPYC).", "r²SCAN single point in VASP, and its Bader charges in critic2, 2 runs (160 atoms): 194 to 228 s each on 16 vCPUs (AMD EPYC).", "r²SCAN single points without a core hole and with each, in VASP, from a semilocal warm-up, 3 runs (160 atoms): 379 to 1,023 s each on 16 vCPUs (AMD EPYC).", "HSE06 single point without a core hole, in VASP, from a semilocal warm-up, 2 runs (160 atoms): 447 to 651 s each on 16 vCPUs (AMD EPYC).", "HSE06 single point with a core hole, in VASP, from a semilocal warm-up, 7 runs (160 atoms): 397 to 755 s each on 16 vCPUs (AMD EPYC).", "PBEsol single points without a core hole and with each, in VASP, from a semilocal warm-up, 3 runs (160 atoms): 191 to 249 s each on 16 vCPUs (AMD EPYC, Intel Xeon).", "PBEsol single point without a core hole, in VASP, from a semilocal warm-up (160 atoms): 72 s on 16 vCPUs (AMD EPYC)."]}